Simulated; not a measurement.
{"formula": "YScCr2B8", "space_group": "P2/m", "property": "orbital make-up of the electronic states", "method": {"name": "r²SCAN, with Löwdin's projections of the states", "program": "our DFT code", "known_error": "In our tests on 61 crystals, our DFT code and VASP agreed within 0.05 eV on a centre and 1 point on a share nine times in ten, but another choice of orbitals often changes a share by 10 to 60% of itself, and typically moves a centre by 0.1 eV, or by 0.3 for an early metal's d and 0.7 for a metal's p."}, "notes": ["Our DFT code projects the states on free atoms' orbitals, made orthogonal by Löwdin's method, and our own script averages over energy, so counts and shares are approximate.", "A shell's centre is the mean energy of the middle 80% of its filled states, over all its element's atoms, and its marks are the means around their 10% and 90% points. Its count includes its share of the bonds, so a formally empty shell has one too.", "Energies are from the Fermi level, and states are counted down to −17 eV. A shell may have gaps between its marks, so its centre is a mean and needn't be a level. Weight in a distant band can pull a mark far out, and the centre too.", "Densities of states are of both spins, and are converged to about 5%, except beside narrow peaks and in dips. Those at the Fermi level are averaged over about 0.1 eV, so beside a steep edge they take in its tail.", "The rest of the states lies in shells that aren't named, such as most elements' outer s, or in no orbital, as between the atoms. Most metals' empty p shells aren't projected on, so their neighbours' counts and shares take in part of that weight.", "The d shells of Y and Sc are wide enough to take in part of the neighbours' states, so their weight in the filled states and at the Fermi level can be too high.", "The remaining notes are on the crystal's structure and ground state.", "r²SCAN puts the magnetic metals Cr, Fe and Co too low in energy beside many of their compounds, so one that has been made can seem unstable, most of all where that element is among its competing phases.", "r²SCAN can give a metal moments that are too large, or that the real one lacks, and can choose the wrong order."], "structure": {"cell": {"a": 5.877, "b": 3.388, "c": 11.352, "beta": 90.31}, "sites": [["Y", "2m", 0.1254, 0, 0.1525], ["Sc", "2m", 0.3753, 0, 0.6496], ["Cr", "2m", 0.1283, 0, 0.4183], ["Cr", "2m", 0.3731, 0, 0.9157], ["B", "2n", 0.0263, 0.5, 0.6905], ["B", "2n", 0.1164, 0.5, 0.5477], ["B", "2n", 0.1375, 0.5, 0.9674], ["B", "2n", 0.2173, 0.5, 0.8123], ["B", "2n", 0.2886, 0.5, 0.3171], ["B", "2n", 0.3662, 0.5, 0.4688], ["B", "2n", 0.3878, 0.5, 0.0473], ["B", "2n", 0.4787, 0.5, 0.1949]], "relaxed_in": "r²SCAN", "starting_structure": "a calculated one from the Open Quantum Materials Database"}, "values": {"filled_shells": {"Y 4d": {"electrons_per_atom": 2.1, "centre_eV": -4.09, "lower_mark_eV": -9.8, "upper_mark_eV": -1.1}, "Sc 3d": {"electrons_per_atom": 1.7, "centre_eV": -3.24, "lower_mark_eV": -8.4, "upper_mark_eV": -0.8}, "Cr 3d": {"electrons_per_atom": 5.0, "centre_eV": -2.67, "lower_mark_eV": -6.6, "upper_mark_eV": -1.0}, "B 2p": {"electrons_per_atom": 2.5, "centre_eV": -4.55, "lower_mark_eV": -9.4, "upper_mark_eV": -1.8}}, "states_at_the_fermi_level_per_eV_per_atom": 0.041, "mean_states_per_eV_per_atom_in_ranges_from_the_fermi_level": {"−1.5 to 0 eV": 0.26, "−0.3 to 0 eV": 0.083, "0 to 0.3 eV": 0.059, "0 to 1.5 eV": 0.31}, "shares_at_the_fermi_level_percent": {"Cr 3d": 41, "Sc 3d": 20, "B 2p": 19, "Y 4d": 16, "the rest": 4}, "states_at_the_fermi_level_per_eV_per_atom_of_its_element": {"Y 4d": 0.076, "Sc 3d": 0.096, "Cr 3d": 0.1, "B 2p": 0.012}}, "ground_state": {"method": "r²SCAN", "program": "our DFT code", "energy_above_hull_meV_per_atom": 10, "magnetic_order": "antiferromagnetic"}, "notes_on_the_results": {"notes": ["Within 1.5 eV of the Fermi level the density of states, per eV and atom and averaged over about 0.1 eV, is highest (0.62) at the upper end of that range. Within 1.5 eV of the Fermi level it is lowest (0.036) at +0.05 eV."]}, "run_times": {"this_property": ["Our DFT code, r²SCAN single point with density of states (24 atoms, 198 k-points, 1,254-point k-mesh for the density of states, spin-polarised): 3.5 min on 16 vCPUs (AMD EPYC)."]}}